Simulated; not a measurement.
{"formula": "Ti3TaRu2", "space_group": "P4/mmm", "property": "Mössbauer parameters", "of": {"nucleus": "99Ru"}, "method": {"name": "r²SCAN", "program": "dft", "known_error": "In our tests its isomer shifts missed 11 measured ones by 0.06 mm/s on average, of a range of 1.9."}, "notes": ["The parameters are for atoms at rest. Velocities are for the γ ray of 89.4 keV. The coupling is eQVzz, for the excited level's tabulated quadrupole moment Q of +231 mb (Stone, IAEA, INDC(NDS)-0833, 2021).", "The isomer shift is against Ru metal, from the density at the nucleus by a straight line that is fitted to the measured shifts of 11 sites. Four of those are complex ions, which we calculated in salts of our own choice. We haven't compared this nucleus's calculated couplings with measured ones.", "Spin–orbit coupling is left out, which can move the gradients at and beside Ta. In our tests it moved some heavy elements' by next to nothing, and Bi's in Bi₂Se₃ by over half."], "structure": {"cell": {"a": 3.071, "c": 9.799}, "sites": [["Ti", "1a", 0, 0, 0], ["Ti", "2g", 0, 0, 0.3111], ["Ta", "1d", 0.5, 0.5, 0.5], ["Ru", "2h", 0.5, 0.5, 0.1567]], "relaxed_in": "r²SCAN", "starting_structure": "a calculated one from the Alexandria database"}, "values": {"sites": {"Ru": {"isomer_shift_mm_per_s": 0.04, "quadrupole_coupling_mm_per_s": -0.05, "Vzz_1e21_V_per_m2": -0.63, "asymmetry": 0, "Vzz_axis": "along c"}}}, "ground_state": {"method": "r²SCAN", "program": "dft", "energy_above_hull_meV_per_atom": 28, "magnetic_order": "none"}, "notes_on_the_results": {"notes": ["By Löwdin's projections, Ru's d orbitals hold 7.43 electrons, and dxy + dx²−y² − (dxz + dyz)/2 − dz² is −0.01, with z along the axis of Vzz. These counts move charge from anions to cations, so they compare only between sites with like neighbours, and to about 0.03 electron. A positive imbalance makes Vzz more positive, but uneven p orbitals, which aren't counted, often outweigh it."]}, "run_times": {"this_property": ["r²SCAN single point with electric field gradients (6 atoms, 4,332 k-points): 12 s on 16 vCPUs (AMD EPYC).", "r²SCAN single point with electric field gradients (6 atoms, 2,048 k-points): 17 s on 4 vCPUs (AMD EPYC).", "r²SCAN single point (6 atoms, 972 k-points): 17 s on 4 vCPUs (AMD EPYC).", "Together these used 5.5 vCPU-minutes."]}}